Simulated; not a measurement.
{"formula": "Ce5CuSn3", "space_group": "P6_3/mcm", "property": "Bader charges", "method": {"name": "r²SCAN, with Bader's analysis of the density", "program": "our DFT code", "known_error": "In our tests on over 100 crystals, our DFT code's and VASP's mean charges of an element differed by 0.01 e in the median, and by about 0.3 e at most, in perchlorates, where our DFT code's match a calculation with all the electrons."}, "notes": ["Sites are numbered by element in the order of the structure's list, and are given only where an element's atoms differ by 0.05 e or more.", "A Bader charge is not an oxidation state: in a salt it's usually smaller, and in an alloy it also counts how the atoms share the space.", "Our own script averages the atoms' charges, and gives any maximum of the density on a bond between two like atoms of a non-metal or metalloid to those atoms.", "Electrons between the atoms, as in an electride, count as an atom's unless the density has a maximum there.", "The values leave out spin–orbit coupling.", "The remaining notes are on the crystal's structure and ground state.", "r²SCAN leaves the 4f electron of trivalent Ce at the Fermi level, which can make an insulator a metal. A partly filled 4f shell has several states in r²SCAN, and a calculation can end in one that is up to 0.1 eV per atom above the lowest.", "r²SCAN can give a metal moments that are too large, or that the real one lacks, and can choose the wrong order."], "values": {"mean_charges_e": {"Ce": 1.2, "Cu": -0.81, "Sn": -1.72}, "charges_of_unlike_sites_e": {"Ce1": 1.01, "Ce2": 1.32}, "mean_basin_volumes_Å3": {"Ce": 24.6, "Cu": 23.4, "Sn": 38.7}}, "structure": {"cell": {"a": 9.583, "c": 6.6}, "sites": [["Ce", "4d", "1/3", "2/3", 0], ["Ce", "6g", 0.2698, 0, 0.25], ["Cu", "2b", 0, 0, 0], ["Sn", "6g", 0.622, 0, 0.25]], "relaxed_in": "r²SCAN", "starting_structure": "a calculated one from the Materials Project"}, "ground_state": {"method": "r²SCAN", "program": "our DFT code", "energy_above_hull_meV_per_atom": 48, "magnetic_order": "ferromagnetic"}, "run_times": {"this_property": ["Our DFT code, r²SCAN single point with Bader charges (18 atoms, 288 k-points, spin-polarised): 3.8 min on 16 vCPUs (AMD EPYC)."]}}